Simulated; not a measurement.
{"formula": "La3Rh2Ga4", "space_group": "C2/m", "property": "Bader charges", "method": {"name": "r²SCAN, with Bader's analysis of the density", "program": "our DFT code", "known_error": "In our tests on over 100 crystals, our DFT code's and VASP's mean charges of an element differed by 0.01 e in the median, and by about 0.3 e at most, in perchlorates, where our DFT code's match a calculation with all the electrons."}, "notes": ["Sites are numbered by element in the order of the structure's list, and are given only where an element's atoms differ by 0.05 e or more.", "A Bader charge is not an oxidation state: in a salt it's usually smaller, and in an alloy it also counts how the atoms share the space.", "Our own script averages the atoms' charges, and gives any maximum of the density on a bond between two like atoms of a non-metal or metalloid to those atoms.", "Electrons between the atoms, as in an electride, count as an atom's unless the density has a maximum there."], "values": {"mean_charges_e": {"La": 1.36, "Rh": -1.08, "Ga": -0.48}, "charges_of_unlike_sites_e": {"La1": 1.27, "La2": 1.4, "Ga1": -0.21, "Ga2": -0.74}, "mean_basin_volumes_Å3": {"La": 23.5, "Rh": 22.4, "Ga": 21.5}}, "structure": {"cell": {"a": 10.696, "b": 4.578, "c": 8.422, "beta": 102.31}, "sites": [["La", "2a", 0, 0, 0], ["La", "4i", 0.3879, 0, 0.3002], ["Rh", "4i", 0.3102, 0, 0.6283], ["Ga", "4i", 0.1077, 0, 0.4108], ["Ga", "4i", 0.2827, 0, 0.9163]], "relaxed_in": "r²SCAN", "starting_structure": "a calculated one from the Alexandria database"}, "ground_state": {"method": "r²SCAN", "program": "our DFT code", "energy_above_hull_meV_per_atom": 72, "magnetic_order": "none"}, "run_times": {"this_property": ["Our DFT code, r²SCAN single point with Bader charges (9 atoms, 480 k-points): 28 s on 16 vCPUs (Intel Xeon)."]}}